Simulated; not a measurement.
{"series": "A molecule parts over two of the surface's atoms (the proton's relay: none; the surface: amorphous Ta₂O₅ with 4.7 OH per nm²; the atoms to which its halves are drawn: Ta and OH)", "what_changes": "the etchant", "about": "These values are gathered from the members' own records, and the series may have further members that aren't given here. A pair of members is compared in the methods that have both. The methods disagree on it if two put it in opposite orders, each by more than any stated margin, and it's otherwise too close to tell if one is within that margin. Signs are counted likewise. A percentage is null where the mean size is within the margin. Agreement between methods doesn't show that they're right.", "quantities": [{"quantity": "the adsorption energy, in eV", "methods_and_checks": ["Plane-wave PAW DFT on slabs in VASP 6.6.1, with no zero-point terms. A learned potential proposed the structures, r²SCAN+rVV10 converged them, and any other method is a single point on those. This sort of step hasn't been checked against measurements. Where 17 saddles from the same search were set against experiments, mostly for small molecules on silicon and metals, r²SCAN+rVV10's energy from the gas was off by 0.38 eV on average (70% of their mean size), and too low in 16. These checks, and any counts of repeated searches, are from calculations in our DFT code, another code. The quickest 26 of 28 steps that were searched afresh in both codes had the same sort of outcome, though in one a search found only a part of the path. Their r²SCAN+rVV10 barriers and other energies differed by a mean 0.018 eV (under 2%), and by at most 0.05 eV but for two reaction energies (0.13 and 0.28 eV), whose searches probably found different products. The other 2 weren't compared. RPBE has no dispersion term, so can put a state that dispersion binds, as it does a large adsorbed molecule, far too high. The methods' agreement is therefore also counted without it."], "members": [{"member": "HBr", "note": "Its own record lists a doubt. Its path starts with one bond already parted, for which no saddle was located.", "r²SCAN+rVV10": -0.45, "HSE06-D3(BJ)": -0.52, "rev-vdW-DF2": -0.4, "RPBE": 0.07}, {"member": "HF", "note": "Its own record lists a doubt. Its path starts after some of the surface's atoms have changed their bonds, whose barrier wasn't calculated.", "r²SCAN+rVV10": -1.05, "HSE06-D3(BJ)": -0.95, "rev-vdW-DF2": -1.01, "RPBE": -0.7}, {"member": "HI", "note": "Its own record lists a doubt. Its path starts with one bond already parted, for which no saddle was located.", "r²SCAN+rVV10": -0.49, "HSE06-D3(BJ)": -0.64, "rev-vdW-DF2": -0.47, "RPBE": 0.07}], "agreement": {"margin": 0.03, "all methods but RPBE": {"on_each_member's_sign": {"agree": 3, "disagree": 0}, "on_each_pair's_order": {"agree": 3, "disagree": 0}}, "all methods": {"on_each_member's_sign": {"agree": 1, "disagree": 2}, "on_each_pair's_order": {"agree": 2, "disagree": 0, "too_close_to_tell": 1}}, "HSE06-D3(BJ) against r²SCAN+rVV10": {"on_each_member's_sign": {"agree": 3, "disagree": 0}, "on_each_pair's_order": {"agree": 3, "disagree": 0}, "mean_difference": -0.04, "mean_absolute_difference_as_percent_of_the_mean_size": 16.1, "mean_absolute_difference_in_changes_between_members_as_percent_of_their_mean_size": 41.7}, "rev-vdW-DF2 against r²SCAN+rVV10": {"on_each_member's_sign": {"agree": 3, "disagree": 0}, "on_each_pair's_order": {"agree": 3, "disagree": 0}, "mean_difference": 0.0367, "mean_absolute_difference_as_percent_of_the_mean_size": 5.5, "mean_absolute_difference_in_changes_between_members_as_percent_of_their_mean_size": 5.0}, "RPBE against r²SCAN+rVV10": {"on_each_member's_sign": {"agree": 1, "disagree": 2}, "on_each_pair's_order": {"agree": 2, "disagree": 0, "too_close_to_tell": 1}, "mean_difference": 0.477, "mean_absolute_difference_as_percent_of_the_mean_size": 71.9, "mean_absolute_difference_in_changes_between_members_as_percent_of_their_mean_size": 35.0}}}, {"quantity": "the reaction energy, in eV", "methods_and_checks": ["Plane-wave PAW DFT on slabs in VASP 6.6.1, with no zero-point terms. A learned potential proposed the structures, r²SCAN+rVV10 converged them, and any other method is a single point on those. This sort of step hasn't been checked against measurements. Where 17 saddles from the same search were set against experiments, mostly for small molecules on silicon and metals, r²SCAN+rVV10's energy from the gas was off by 0.38 eV on average (70% of their mean size), and too low in 16. These checks, and any counts of repeated searches, are from calculations in our DFT code, another code. The quickest 26 of 28 steps that were searched afresh in both codes had the same sort of outcome, though in one a search found only a part of the path. Their r²SCAN+rVV10 barriers and other energies differed by a mean 0.018 eV (under 2%), and by at most 0.05 eV but for two reaction energies (0.13 and 0.28 eV), whose searches probably found different products. The other 2 weren't compared. RPBE has no dispersion term, so can put a state that dispersion binds, as it does a large adsorbed molecule, far too high. The methods' agreement is therefore also counted without it."], "members": [{"member": "HBr", "note": "Its own record lists a doubt. It's to the lowest product found, which is at another bond or site than the path. The path's own is -0.31 eV in r²SCAN+rVV10.", "r²SCAN+rVV10": -0.48, "HSE06-D3(BJ)": -0.68, "rev-vdW-DF2": -0.48, "RPBE": -0.42}, {"member": "HF", "note": "Its own record lists a doubt. Its path starts after some of the surface's atoms have changed their bonds, whose barrier wasn't calculated. It's to the lowest product found, which is at another bond or site than the path. The path's own is +0.41 eV in r²SCAN+rVV10.", "r²SCAN+rVV10": -0.57, "HSE06-D3(BJ)": -0.53, "rev-vdW-DF2": -0.53, "RPBE": -0.61}, {"member": "HI", "note": "Its own record lists a doubt. It's to the lowest product found, which is at another bond or site than the path. The path's own is -0.24 eV in r²SCAN+rVV10.", "r²SCAN+rVV10": -0.44, "HSE06-D3(BJ)": -0.75, "rev-vdW-DF2": -0.46, "RPBE": -0.37}], "agreement": {"margin": 0.03, "all methods but RPBE": {"on_each_member's_sign": {"agree": 3, "disagree": 0}, "on_each_pair's_order": {"agree": 0, "disagree": 3}}, "all methods": {"on_each_member's_sign": {"agree": 3, "disagree": 0}, "on_each_pair's_order": {"agree": 0, "disagree": 3}}, "HSE06-D3(BJ) against r²SCAN+rVV10": {"on_each_member's_sign": {"agree": 3, "disagree": 0}, "on_each_pair's_order": {"agree": 0, "disagree": 3}, "mean_difference": -0.157, "mean_absolute_difference_as_percent_of_the_mean_size": 36.9, "mean_absolute_difference_in_changes_between_members_as_percent_of_their_mean_size": 269.2}, "rev-vdW-DF2 against r²SCAN+rVV10": {"on_each_member's_sign": {"agree": 3, "disagree": 0}, "on_each_pair's_order": {"agree": 2, "disagree": 0, "too_close_to_tell": 1}, "mean_difference": 0.00667, "mean_absolute_difference_as_percent_of_the_mean_size": 4.0, "mean_absolute_difference_in_changes_between_members_as_percent_of_their_mean_size": 46.2}, "RPBE against r²SCAN+rVV10": {"on_each_member's_sign": {"agree": 3, "disagree": 0}, "on_each_pair's_order": {"agree": 3, "disagree": 0}, "mean_difference": 0.03, "mean_absolute_difference_as_percent_of_the_mean_size": 11.4, "mean_absolute_difference_in_changes_between_members_as_percent_of_their_mean_size": 84.6}}}]}